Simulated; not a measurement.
{"title": "On ScF₃(100) at its sixfold site, one Sc atom takes 1 CH₃ in exchange for the surface's halide", "sort": "ligand exchange", "process": "A model of a step in thermal atomic layer etching. Materials and reagents are varied systematically, so this pair needn't be a known or workable etch.", "surface": "ScF₃(100) at its sixfold site. The reacting atom is one of the top Sc atoms, chosen for its bonds to F. It starts with 6 F as neighbours, of which 1 F is terminal.", "notation": "Each energy is that of its equation's right side less the left, so it's negative where energy is released. What isn't in square brackets is a gas.", "series": [{"series": "On fluorides and fluorinated surfaces, a metal atom takes 1 CH₃ in exchange for the surface's halide", "what_changes": "the surface", "here": "ScF₃(100) at its sixfold site"}, {"series": "On ScF₃(100) at its sixfold site, one Sc atom takes 1 of an anionic ligand in exchange for the surface's halide", "what_changes": "the ligand", "here": "CH₃"}, {"series": "On ScF₃(100) at its sixfold site, one Sc atom takes one CH₃ after another", "what_changes": "their number", "here": 1}], "method": {"slab": "The slab was cut from the crystal, at r²SCAN+rVV10's lattice, as a stoichiometric and nonpolar one whose ending the learned potential PET-MAD chose. Both its sides were relaxed in r²SCAN+rVV10 before its lowest atoms were held. For this record DFT relaxed all but the 35 held atoms of the slab's 120 (Sc₃₀F₉₀), in a periodic cell of 12.72 by 12.72 Å at 90° (1.62 nm²) that is 32.5 Å high.", "dft": "Plane-wave PAW DFT in our DFT code, with a cutoff of 570 eV (around which the plane waves fade out), the Γ point alone, Gaussian smearing of 0.02 eV and a dipole correction. Each gas is one molecule in a box, at the same cutoff. Structures were converged on r²SCAN+rVV10's own forces, to 0.03 eV/Å unless a doubt says otherwise, by our optimiser, in which a learned potential only chooses the next point. Each energy is then a single point with a search for lower electronic states, magnetic ones included. The values in HSE06-D3(BJ), rev-vdW-DF2, RPBE and ωB97M-V are such single points on r²SCAN+rVV10's structures, and not those methods' own minima or saddles. RPBE has no dispersion term, so can put a state that dispersion binds, as it does a large adsorbed molecule, far too high.", "search": "Each changed surface was searched with the potential PET-MAD-S 1.6, learned from r²SCAN without spin, with D3(BJ) added, in 144 to 672 relaxations from random starts, short hot dynamics, ligands placed anew and hops of anions. Only forms in which every ligand is whole and bonded to the reacting atom, and no other metal atom has moved by over 1.6 Å, were counted. Those counts include a deeper search, from new starts and with more moves of anions, for the surface without its Sc atom and 3 F. The vacancy was also searched without the limit on moves, which gained 0.1 eV at most. Molecules' shapes and spins were searched with the learned potential OrbMol-v2. DFT relaxed the lowest one or few of each, and its own lowest is given. A lower form may exist.", "crystal": "The bulk crystal is ScF₃ in the space group Pm-3m, relaxed in r²SCAN+rVV10, with a 5×5×5 mesh of k-points."}, "known_errors": ["This sort missed our check against the temperatures at which chlorosilanes and TiCl₄ begin to etch fluoride powders, which tests only an order. Over 17 cases, the energy of an atom's whole removal from one flat face in r²SCAN+rVV10 put 28 of 38 like pairs (74%) in the measured order, where the mark was 75% and chance gives 50%. Those cases rest on seven slabs, and no other ligand or sort of surface was tested.", "A search with twice the effort and another seed led DFT to a form of one of the changed surfaces over 0.1 eV lower in 11 of 46 repeated cases (by up to 1.33 eV). Those repeats were made without any deeper search. On halides, slabs with 1.5 to 2.1 times the atoms changed 12 cases' energies by 0.076 eV on average (2.1% of their mean size), and by at most 0.22. VASP, on the same structures and where it found the same total moments, changed 26 cases' energies by 0.035 eV on average (1.3% of their mean size), and by at most 0.18. A finer k-mesh changed 24 cases' energies by 0.007 eV on average (0.2% of their mean size), and by at most 0.08.", "With two or more ligands on the atom, one search alone can miss a far lower form. ", "Molecules and crystals passed our check of the changes between like cases, against measured or tabulated enthalpies, which include the vibrations that these energies lack. r²SCAN+rVV10's mean errors, with their shares of the enthalpies' mean size, were 0.17 eV (5%) for 19 sublimations of halides, 0.10 eV (9%) for 13 gaseous dimers and adducts, 0.31 eV (33%) for 9 gas reactions that each exchange two to four F for Cl (half of it from InF₃ alone) and 0.33 eV (35%) for 4 reactions that form gaseous acetylacetonates. In the first two groups its values mostly lie above the enthalpies. On r²SCAN+rVV10's structures the four shares were 4, 8, 50 and 52% in HSE06-D3(BJ); 11, 10, 39 and 46% in rev-vdW-DF2; 43, 42, 41 and 53% in RPBE; 4, 5, 35 and 24% in ωB97M-V.", "Energies are electronic ones, extrapolated to no smearing, with no zero-point, thermal or entropy terms and no spin–orbit coupling. They hold for this slab and coverage, and the slab's size wasn't varied for this case.", "These are differences between minima. No barrier was calculated, nor any decomposition of the ligands, and each gas is the one written molecule, though some would condense or form larger ones."], "doubts": ["Some of these results are doubtful; see the notes after them."], "values": [{"quantity": "energy to take up the last ligand from its acid", "definition": "[the starting surface] + CH₄ → [the surface with 1 CH₃ on its Sc atom and 1 F fewer] + HF", "eV": {"r²SCAN+rVV10": 2.71, "HSE06-D3(BJ)": 2.55, "rev-vdW-DF2": 2.64, "RPBE": 2.62, "ωB97M-V": 2.61}, "agreement": "The 4 methods with dispersion agree on the sign, and span 0.16 eV, or 6% of r²SCAN+rVV10's value. RPBE, without dispersion, has the same sign as r²SCAN+rVV10."}, {"quantity": "energy for the atom to leave with its ligands", "definition": "[the surface with 1 CH₃ on its Sc atom and 1 F fewer] → [the surface without its Sc atom and 3 F] + ScF₂(CH₃)", "eV": {"r²SCAN+rVV10": 4.53, "HSE06-D3(BJ)": 5.06, "rev-vdW-DF2": 4.32, "RPBE": 4.15, "ωB97M-V": 4.55}, "agreement": "The 4 methods with dispersion agree on the sign, and span 0.74 eV, or 16% of r²SCAN+rVV10's value. RPBE, without dispersion, has the same sign as r²SCAN+rVV10."}, {"quantity": "energy for the atom to leave as its plain halide", "definition": "[the starting surface] → [the surface without its Sc atom and 3 F] + ScF₃", "eV": {"r²SCAN+rVV10": 4.58, "HSE06-D3(BJ)": 5.08, "rev-vdW-DF2": 4.35, "RPBE": 4.2, "ωB97M-V": 4.59}, "agreement": "The 4 methods with dispersion agree on the sign, and span 0.73 eV, or 16% of r²SCAN+rVV10's value. RPBE, without dispersion, has the same sign as r²SCAN+rVV10."}, {"quantity": "energy of the whole removal from this site", "definition": "[the starting surface] + CH₄ → [the surface without its Sc atom and 3 F] + ScF₂(CH₃) + HF", "eV": {"r²SCAN+rVV10": 7.23, "HSE06-D3(BJ)": 7.6, "rev-vdW-DF2": 6.96, "RPBE": 6.77, "ωB97M-V": 7.16}, "agreement": "The 4 methods with dispersion agree on the sign, and span 0.64 eV, or 9% of r²SCAN+rVV10's value. RPBE, without dispersion, has the same sign as r²SCAN+rVV10."}, {"quantity": "energy of the whole removal from the bulk crystal", "definition": "[one Sc atom's share of the bulk crystal] + CH₄ → ScF₂(CH₃) + HF", "eV": {"r²SCAN+rVV10": 6.42, "HSE06-D3(BJ)": 6.23, "rev-vdW-DF2": 5.89, "RPBE": 5.05, "ωB97M-V": 6.35}, "agreement": "The 4 methods with dispersion agree on the sign, and span 0.53 eV, or 8% of r²SCAN+rVV10's value. RPBE, without dispersion, has the same sign as r²SCAN+rVV10."}, {"quantity": "energy to take up the last ligand from another reagent", "definition": "[the starting surface] + Al(CH₃)₃ → [the surface with 1 CH₃ on its Sc atom and 1 F fewer] + AlF(CH₃)₂", "eV": {"r²SCAN+rVV10": 0.54, "HSE06-D3(BJ)": 0.51, "rev-vdW-DF2": 0.53, "RPBE": 0.56, "ωB97M-V": 0.49}, "agreement": "The 4 methods with dispersion agree on the sign, and span 0.05 eV, or 9% of r²SCAN+rVV10's value. RPBE, without dispersion, has the same sign as r²SCAN+rVV10."}, {"quantity": "energy of the whole removal from this site by that reagent", "definition": "[the starting surface] + Al(CH₃)₃ → [the surface without its Sc atom and 3 F] + ScF₂(CH₃) + AlF(CH₃)₂", "eV": {"r²SCAN+rVV10": 5.06, "HSE06-D3(BJ)": 5.56, "rev-vdW-DF2": 4.86, "RPBE": 4.71, "ωB97M-V": 5.04}, "agreement": "The 4 methods with dispersion agree on the sign, and span 0.70 eV, or 14% of r²SCAN+rVV10's value. RPBE, without dispersion, has the same sign as r²SCAN+rVV10."}], "states": {"about": "All of these are r²SCAN+rVV10's, unless a key names another method. An atom's number is its place in the cell, and a bonded neighbour is any atom within about 1.3 times the sum of the covalent radii. A slab's gap and edges are those of the whole thin slab at its k-points, surface states and underside included, so they aren't the material's own. Where a molecule has no bound empty level, its LUMO is a state of its box. The dipole is the whole cell's, and is positive where its positive end is on top. Numbers differ from state to state. Positions are those of the reacting atom, its ligands and their bonded neighbours, or of the atoms around a vacancy, with the vacuum along +z.", "each": [{"state": "the starting surface", "formula": "Sc₃₀F₉₀", "bonded_neighbours_Å": {"Sc30": "F115 1.83, F93 2.07, F106 2.07, F110 2.07, F92 2.07, F90 2.15"}, "bonds_that_tie_it_to_the_surface_Å": {"Sc30": [2.07, 2.07, 2.07, 2.07, 2.15]}, "bader_charges_e": {"Sc30": 2.25}, "gap_eV": {"r²SCAN+rVV10": 5.96, "HSE06-D3(BJ)": 7.66}, "band_edges_from_the_vacuum_eV": {"r²SCAN+rVV10": {"highest_filled": -10.08, "lowest_empty": -4.12}, "HSE06-D3(BJ)": {"highest_filled": -11.18, "lowest_empty": -3.52}}, "dipole_e_Å": 0.01, "positions_Å": "Sc30 0.02 -0.01 16.37; F90 0.09 -0.13 14.22; F92 -1.93 0.63 16.08; F93 -0.62 -1.97 16.28; F106 1.97 -0.67 16.30; F110 0.68 1.93 16.11; F115 -0.08 0.12 18.19"}, {"state": "the surface with 1 CH₃ on its Sc atom and 1 F fewer", "formula": "Sc₃₀CH₃F₈₉", "bonded_neighbours_Å": {"Sc30": "F93 2.07, F110 2.07, F106 2.07, F92 2.07, F90 2.22, C120 2.17"}, "bonds_that_tie_it_to_the_surface_Å": {"Sc30": [2.07, 2.07, 2.07, 2.07, 2.22]}, "ligands'_bonds_to_metal_atoms_Å": ["CH₃: C120–Sc30 2.17"], "rise_from_its_starting_place_Å": 0.06, "bader_charges_e": {"Sc30": 2.16, "C120": -0.5, "sum over the ligands": -0.56}, "gap_eV": {"r²SCAN+rVV10": 2.52, "HSE06-D3(BJ)": 3.81}, "band_edges_from_the_vacuum_eV": {"r²SCAN+rVV10": {"highest_filled": -6.5, "lowest_empty": -3.98}, "HSE06-D3(BJ)": {"highest_filled": -7.18, "lowest_empty": -3.37}}, "dipole_e_Å": 0.13, "positions_Å": "Sc30 0.01 -0.01 16.43; F90 0.08 -0.14 14.21; F92 -1.94 0.62 16.10; F93 -0.62 -1.98 16.35; F106 1.97 -0.68 16.37; F110 0.69 1.92 16.13; C120 -0.18 0.23 18.57; H121 0.76 0.03 19.10; H122 -0.49 1.25 18.83; H123 -0.93 -0.45 18.99"}, {"state": "CH₄", "formula": "CH₄", "bonded_neighbours_Å": {"H1": "C2 1.09"}, "bader_charges_e": {"H1": -0.01, "C2": 0.02}}, {"state": "HF", "formula": "HF", "bonded_neighbours_Å": {"H1": "F2 0.92"}, "bader_charges_e": {"H1": 0.72, "F2": -0.72}}, {"state": "the surface without its Sc atom and 3 F", "formula": "Sc₂₉F₈₇", "other_starts_relaxed_by_dft_lie_higher_by_eV": [0.13, 0.51, 0.78], "bonded_neighbours_Å": {"F88": "Sc20 1.85", "F90": "Sc23 2.02, Sc24 2.17", "F111": "Sc27 1.95, Sc17 2.05", "Sc27": "F111 1.95, F102 2.03, F103 2.04, F97 2.08, F108 2.09, F96 2.12", "Sc21": "F63 1.96, F104 2.03, F92 2.07, F105 2.10, F107 2.10, F91 2.10", "Sc28": "F110 1.83, F106 2.11, F83 2.11, F103 2.11, F99 2.13, F104 2.16", "Sc24": "F72 1.96, F108 2.04, F98 2.06, F91 2.09, F97 2.09, F90 2.17", "Sc17": "F51 1.96, F81 2.00, F82 2.02, F80 2.03, F73 2.05, F111 2.05"}, "gap_eV": {"r²SCAN+rVV10": 5.52, "HSE06-D3(BJ)": 7.12}, "dipole_e_Å": 1.14, "positions_Å": "Sc17 3.83 -1.26 11.92; Sc21 11.31 -4.97 15.66; Sc24 7.96 -2.74 15.91; Sc27 4.99 -1.30 15.62; Sc28 2.59 -4.58 16.35; F88 0.06 -0.02 14.17; F90 8.70 -0.74 16.27; F111 3.99 -1.08 13.96"}, {"state": "ScF₂(CH₃)", "formula": "ScCH₃F₂", "bonded_neighbours_Å": {"Sc1": "F3 1.85, F2 1.85, C4 2.18"}, "bader_charges_e": {"Sc1": 2.07, "F2": -0.73, "F3": -0.73, "C4": -0.56}, "homo_lumo_gap_eV": {"r²SCAN+rVV10": 3.52, "HSE06-D3(BJ)": 4.41}, "positions_Å": "Sc1 8.36 8.84 8.08; F2 9.25 9.85 9.34; F3 8.45 9.16 6.26; C4 7.59 6.90 8.70; H5 6.77 6.55 8.08; H6 8.38 6.14 8.62; H7 7.26 6.88 9.75"}, {"state": "ScF₃", "formula": "ScF₃", "bonded_neighbours_Å": {"Sc1": "F3 1.84, F4 1.84, F2 1.84"}, "bader_charges_e": {"Sc1": 2.16, "F4": -0.72}}, {"state": "Al(CH₃)₃", "formula": "AlC₃H₉", "bonded_neighbours_Å": {"Al1": "C2 1.95, C10 1.95, C6 1.95"}, "bader_charges_e": {"Al1": 2.35, "C10": -0.75}}, {"state": "AlF(CH₃)₂", "formula": "AlC₂H₆F", "bonded_neighbours_Å": {"Al1": "F2 1.66, C3 1.94, C7 1.94"}, "bader_charges_e": {"Al1": 2.41, "F2": -0.89, "C7": -0.77}}]}, "notes_on_the_results": {"doubts": ["In the surface without its Sc atom and 3 F, 3 atoms that lay over 6 Å from the site have moved by over 0.9 Å, so its energy includes a wider rearrangement, and may depend on the cell.", "Against the bulk crystal the vacancy costs 0.81 eV in r²SCAN+rVV10 but 1.38 in HSE06-D3(BJ), so its form may be peculiar to the former."]}, "run_times": ["r²SCAN+rVV10 relaxation in our DFT code, with the learned potential PET-MAD choosing the steps, 12 runs (116 to 123 atoms): 50 to 166 s each on 16 vCPUs (AMD EPYC, Intel Xeon).", "r²SCAN+rVV10 single point in our DFT code, with a search for lower electronic states, 12 runs (116 to 123 atoms): 88 to 270 s each on 16 vCPUs (AMD EPYC, Intel Xeon).", "search for low forms with the learned potential PET-MAD and D3(BJ), 5 runs (116 to 123 atoms): 1,782 to 8,216 s each on 16 vCPUs (AMD EPYC, Intel Xeon).", "search for low forms with the learned potential PET-MAD and D3(BJ) (120 atoms): 2,358 s on 32 vCPUs (AMD EPYC).", "rev-vdW-DF2 single point in our DFT code, with a search for lower electronic states, 4 runs (116 to 123 atoms): 53 to 91 s each on 16 vCPUs (AMD EPYC, Intel Xeon).", "RPBE single point in our DFT code, with a search for lower electronic states, 4 runs (116 to 123 atoms): 38 to 120 s each on 16 vCPUs (AMD EPYC, Intel Xeon).", "HSE06-D3(BJ) single point in our DFT code, with a search for lower electronic states (120 atoms): 24 s on one H100.", "ωB97M-V single point in our DFT code, with a search for lower electronic states, 2 runs (116 to 120 atoms): 48 to 54 s each on one H200.", "HSE06-D3(BJ) single point in our DFT code, with a search for lower electronic states, 2 runs (116 to 123 atoms): 439 to 559 s each on 16 vCPUs (AMD EPYC, Intel Xeon).", "a run of our DFT code that needed more memory (123 atoms): 796 s on 16 vCPUs (AMD EPYC).", "ωB97M-V single point in our DFT code, with a search for lower electronic states (123 atoms): 1,868 s on 32 vCPUs (Intel Xeon).", "search for a molecule's low forms with the learned potential OrbMol-v2, 6 runs (2 to 13 atoms): 12 to 18 s each on 8 vCPUs (AMD EPYC).", "r²SCAN+rVV10 relaxation of a molecule in our DFT code, with the learned potential OrbMol-v2 choosing the steps, 6 runs (2 to 13 atoms): 12 to 43 s each on 16 vCPUs (AMD EPYC, Intel Xeon).", "r²SCAN+rVV10 single point of a molecule in our DFT code, with a search for lower electronic states, 6 runs (2 to 13 atoms): 32 to 248 s each on 8 vCPUs (AMD EPYC, Intel Xeon).", "rev-vdW-DF2 single point of a molecule in our DFT code, with a search for lower electronic states, 6 runs (2 to 13 atoms): 18 to 234 s each on 8 vCPUs (AMD EPYC, Intel Xeon).", "RPBE single point of a molecule in our DFT code, with a search for lower electronic states, 6 runs (2 to 13 atoms): 9 to 53 s each on 8 vCPUs (AMD EPYC, Intel Xeon).", "HSE06-D3(BJ) single point of a molecule in our DFT code, with a search for lower electronic states, 6 runs (2 to 13 atoms): 19 to 100 s each on 8 vCPUs (AMD EPYC, Intel Xeon).", "ωB97M-V single point of a molecule in our DFT code, with a search for lower electronic states, 3 runs (2 to 5 atoms): 60 to 72 s each on 8 vCPUs (AMD EPYC).", "HSE06-D3(BJ) single point in our DFT code, with a search for lower electronic states (116 atoms): 19 s on one H200.", "a run of our DFT code that needed more memory, 3 runs (7 to 13 atoms): 31 to 216 s each on 8 vCPUs (AMD EPYC, Intel Xeon).", "ωB97M-V single point of a molecule in our DFT code, with a search for lower electronic states (7 atoms): 64 s on 16 vCPUs (AMD EPYC).", "ωB97M-V single point in our DFT code, with a search for lower electronic states (116 atoms): 2,511 s on 16 vCPUs (Intel Xeon).", "ωB97M-V single point of a molecule in our DFT code, with a search for lower electronic states, 2 runs (10 to 13 atoms): 19 s each on one H200.", "r²SCAN+rVV10 single point of the bulk crystal in our DFT code, with a search for lower electronic states (4 atoms): 5 s on 16 vCPUs (AMD EPYC).", "rev-vdW-DF2 single point of the bulk crystal in our DFT code, with a search for lower electronic states (4 atoms): 4 s on 16 vCPUs (AMD EPYC).", "RPBE single point of the bulk crystal in our DFT code, with a search for lower electronic states (4 atoms): 5 s on 16 vCPUs (AMD EPYC).", "HSE06-D3(BJ) single point of the bulk crystal in our DFT code, with a search for lower electronic states (4 atoms): 13 s on one H200.", "ωB97M-V single point of the bulk crystal in our DFT code, with a search for lower electronic states (4 atoms): 16 s on one H200."]}